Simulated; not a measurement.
{"formula": "Pd4Pt2Cu3", "space_group": "C2/m", "property": "Bader charges", "method": {"name": "r²SCAN, with Bader's analysis of the density", "program": "our DFT code", "known_error": "In our tests on over 100 crystals, our DFT code's and VASP's mean charges of an element differed by 0.01 e in the median, and by about 0.3 e at most, in perchlorates, where our DFT code's match a calculation with all the electrons."}, "notes": ["A Bader charge is not an oxidation state: in a salt it's usually smaller, and in an alloy it also counts how the atoms share the space.", "Our own script averages the atoms' charges, and gives any maximum of the density on a bond between two like atoms of a non-metal or metalloid to those atoms.", "Electrons between the atoms, as in an electride, count as an atom's unless the density has a maximum there.", "The values leave out spin–orbit coupling."], "structure": {"cell": {"a": 13.531, "b": 2.733, "c": 8.973, "beta": 130.86}, "sites": [["Pd", "4i", 0.0302, 0, 0.6934], ["Pd", "4i", 0.3439, 0, 0.6741], ["Pt", "4i", 0.3129, 0, 0.9494], ["Cu", "2a", 0, 0, 0], ["Cu", "4i", 0.3431, 0, 0.3806]], "relaxed_in": "r²SCAN", "starting_structure": "a calculated one from the Alexandria database"}, "values": {"mean_charges_e": {"Pd": -0.1, "Pt": -0.28, "Cu": 0.32}, "mean_basin_volumes_Å3": {"Pd": 15.1, "Pt": 16.7, "Cu": 10.6}}, "ground_state": {"method": "r²SCAN", "program": "our DFT code", "energy_above_hull_meV_per_atom": 41, "magnetic_order": "none"}, "run_times": {"this_property": ["Our DFT code, r²SCAN single point with Bader charges (9 atoms, 768 k-points): 40 s on 16 vCPUs (Intel Xeon)."]}}